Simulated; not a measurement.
{"formula": "C15H10ClNO4S", "space_group": "P-1", "property": "Bader charges", "method": {"name": "r²SCAN+rVV10, with Bader's analysis of the density", "program": "our DFT code", "known_error": "In our tests on over 100 crystals, our DFT code's and VASP's mean charges of an element differed by 0.01 e in the median, and by about 0.3 e at most, in perchlorates, where our DFT code's match a calculation with all the electrons."}, "notes": ["Sites are numbered by element in the order of the structure's list, and are given only where an element's atoms differ by 0.05 e or more.", "A Bader charge is not an oxidation state: in a salt it's usually smaller, and in an alloy it also counts how the atoms share the space.", "Our own script averages the atoms' charges, and gives any maximum of the density on a bond between two like atoms of a non-metal or metalloid to those atoms."], "caution": "The crystal's structure or ground state is in some doubt; see the notes after the results.", "values": {"mean_charges_e": {"C": 0.12, "H": 0.19, "O": -1.28, "N": -1.52, "S": 3.22, "Cl": -0.24}, "charges_of_unlike_sites_e": {"C1": 0.65, "C2": 0.0, "C3": 0.04, "C4": -0.22, "C5": 0.4, "C6": 0.01, "C7": 0.01, "C8": -0.01, "C9": 0.03, "C10": 0.94, "C11": -0.03, "C12": -0.01, "C13": -0.01, "C14": -0.01, "C15": -0.03, "H1": 0.65, "H2": 0.1, "H3": 0.12, "H4": 0.07, "H5": 0.12, "H6": 0.08, "H7": 0.52, "H8": 0.09, "H9": 0.08, "H10": 0.08, "O1": -1.2, "O2": -1.38, "O3": -1.38, "O4": -1.17}, "mean_basin_volumes_Å3": {"C": 10.3, "H": 5.4, "O": 17.4, "N": 12.6, "S": 5.5, "Cl": 28.6}}, "structure": {"cell": {"a": 4.588, "b": 11.802, "c": 12.535, "alpha": 79.53, "beta": 87.26, "gamma": 89.32}, "sites": [["C", "2i", -0.0294, 0.1831, 0.3586], ["C", "2i", 0.1115, 0.0891, 0.3156], ["C", "2i", 0.1131, 0.5915, 0.2852], ["C", "2i", 0.0927, 0.0783, 0.2063], ["C", "2i", 0.2333, 0.7451, 0.698], ["C", "2i", 0.1773, 0.6341, 0.1758], ["C", "2i", 0.2248, 0.9881, 0.1649], ["C", "2i", 0.2713, 0.0058, 0.3829], ["C", "2i", 0.2571, 0.497, 0.3407], ["C", "2i", 0.3613, 0.6516, 0.6511], ["C", "2i", 0.4618, 0.5158, 0.8254], ["C", "2i", 0.3838, 0.907, 0.2334], ["C", "2i", 0.4076, 0.9163, 0.342], ["C", "2i", 0.3943, 0.5808, 0.1215], ["C", "2i", 0.5316, 0.5585, 0.7157], ["H", "2i", 0.0837, 0.7398, 0.5243], ["H", "2i", 0.0628, 0.7087, 0.1343], ["H", "2i", 0.2141, 0.4676, 0.4269], ["H", "2i", 0.2862, 0.5539, 0.8678], ["H", "2i", 0.2074, 0.982, 0.0803], ["H", "2i", 0.2824, 0.0123, 0.4675], ["H", "2i", 0.5099, 0.7442, 0.8312], ["H", "2i", 0.4682, 0.1471, 0.6046], ["H", "2i", 0.5099, 0.1634, 0.798], ["H", "2i", 0.544, 0.3836, 0.9622], ["O", "2i", 0.0511, 0.1977, 0.4553], ["O", "2i", 0.2097, 0.8451, 0.9678], ["O", "2i", 0.1589, 0.2797, 0.0893], ["O", "2i", 0.323, 0.6478, 0.5536], ["N", "2i", 0.311, 0.7664, 0.7997], ["S", "2i", -0.0648, 0.1922, 0.1186], ["Cl", "2i", 0.1499, 0.339, 0.6459]], "relaxed_in": "r²SCAN+rVV10", "starting_structure": "a measured one from the Crystallography Open Database"}, "ground_state": {"method": "r²SCAN+rVV10", "program": "our DFT code", "energy_above_hull_meV_per_atom": 291, "magnetic_order": "none"}, "notes_on_the_results": {"notes": ["The basins leave out 3% of the cell, where the density is under 0.001 electrons per bohr³.", "The remaining notes are on the crystal's structure and ground state.", "The crystal's relaxation moved far from the starting structure.", "Its volume ends 7% smaller than in the measured structure from which it began. The calculation leaves out thermal and zero-point expansion.", "In our tests on crystals of molecules, so narrow a gap in r²SCAN+rVV10 was typically 25 to 40% narrower than HSE06's, which may itself be too narrow."]}, "run_times": {"this_property": ["Our DFT code, r²SCAN+rVV10 single point with Bader charges (64 atoms, 72 k-points): 39 s on 16 vCPUs (AMD EPYC)."]}}